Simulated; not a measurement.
{"formula": "SiAs2", "space_group": "Pbam", "property": "electronic permittivity and Born charges", "method": {"name": "HSE06 perturbation theory, with the ions held, on the structure from r²SCAN+rVV10", "program": "dft", "known_error": "In our tests of HSE06 on 19 crystals without moments, the electronic permittivity was typically 2% from the measured one, and at worst 35% too low."}, "notes": ["Those differ slightly, which adds to the error of any difference between the runs, and can by itself fail a check.", "The indices and the reflectance, at normal incidence, hold well below the gap and above the vibrations, and the polarisability is by Clausius and Mossotti's relation. A single permittivity is a mean over directions, and the single index and the reflectance follow from the mean electronic permittivity. The principal indices are listed lowest first, and the birefringence is their spread.", "Tensors have x along a and y in the plane of a and b, and a Born tensor is that of the atom at its site's listed position, with a row for each direction of the field. An element's sites are numbered in the structure's order.", "The structure's stability wasn't tested in HSE06.", "The remaining notes are on the crystal's structure and ground state.", "The gap in r²SCAN+rVV10 is typically 20 to 30% too narrow, by our tests."], "caution": "Some of these results are doubtful; see the notes after them.", "values": {"electronic_permittivity": 9.96, "refractive_index": 3.16, "principal_refractive_indices": [2.924, 3.132, 3.395], "birefringence": 0.471, "reflectance_below_the_gap": 0.269, "electronic_polarisability_Å3_per_formula_unit": 12.5, "electronic_permittivity_tensor": [[9.81, 0, 0], [0, 8.55, 0], [0, 0, 11.5]], "born_charges_e": [{"site": "Si1", "mean": 1.17, "tensor": [[1.61, 0.55, 0], [0.17, 0.17, 0], [0, 0, 1.73]]}, {"site": "Si2", "mean": 1.28, "tensor": [[1.33, -1.22, 0], [-0.59, 0.91, 0], [0, 0, 1.61]]}, {"site": "As1", "mean": -0.98, "tensor": [[-1.03, -0.73, 0], [-0.25, -0.44, 0], [0, 0, -1.48]]}, {"site": "As2", "mean": -0.16, "tensor": [[-0.67, 0.26, 0], [-0.14, 0.27, 0], [0, 0, -0.07]]}, {"site": "As3", "mean": -1.03, "tensor": [[-1.33, 0.07, 0], [0.18, -0.17, 0], [0, 0, -1.59]]}, {"site": "As4", "mean": -0.28, "tensor": [[0.1, -0.09, 0], [0.09, -0.74, 0], [0, 0, -0.21]]}]}, "structure": {"cell": {"a": 10.171, "b": 15.047, "c": 3.65}, "sites": [["Si", "4g", 0.0918, 0.1462, 0], ["Si", "4h", 0.1897, 0.7641, 0.5], ["As", "4g", 0.1671, 0.2942, 0], ["As", "4g", 0.2277, 0.5449, 0], ["As", "4h", 0.0472, 0.8896, 0.5], ["As", "4h", 0.0983, 0.6141, 0.5]], "relaxed_in": "r²SCAN+rVV10", "starting_structure": "a calculated one from the Materials Project"}, "ground_state": {"method": "r²SCAN+rVV10", "program": "dft", "energy_above_hull_meV_per_atom": 0, "magnetic_order": "none"}, "notes_on_the_results": {"notes": ["The field's first k-mesh was too coarse, so HSE06's response is from a finer one.", "Light that passes straight through the layers has indices of 3.132 and 3.395, which differ by 0.263.", "Where the gap without exact exchange is narrow or closed, as it is here, HSE06's electronic permittivity can be far off."]}, "run_times": {"this_property": ["HSE06 single point (24 atoms, 20 k-points): 46 s on 16 vCPUs (AMD EPYC).", "HSE06 DFPT permittivity and Born charges with their ground state (24 atoms, 20 k-points): 44 min on 32 vCPUs (AMD EPYC).", "r²SCAN DFPT permittivity and Born charges with their ground state (24 atoms, 20 k-points): 3.7 min on 16 vCPUs (AMD EPYC).", "r²SCAN DFPT permittivity and Born charges with their ground state (24 atoms, 40 k-points, further k-points of its own for the field's response): 92 s on 16 vCPUs (AMD EPYC).", "HSE06 DFPT permittivity and Born charges with their ground state (24 atoms, 72 k-points, further k-points of its own for the field's response): 11 min on 32 vCPUs (AMD EPYC).", "Together these used 31 vCPU-hours."]}}